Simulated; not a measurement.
{"formula": "C10H12Br2O2", "space_group": "P-1", "property": "electric field gradients and quadrupole couplings", "method": {"name": "r²SCAN+rVV10", "program": "dft", "known_error": "In our tests on 74 crystals, 83 quadrupole couplings of various elements lay typically 10% from the measured ones, and within 25% four times in five, though small ones can be far off."}, "notes": ["The gradients are for atoms at rest. Vzz is the tensor's principal value of largest size. A coupling is the size of eQVzz/h, for the isotope's tabulated quadrupole moment Q (Stone, IAEA, INDC(NDS)-0833, 2021). A site's number counts its element's sites in the structure's order.", "Our tests had no ²H. Where water or a CH₃, NH₃ or NH₄ group turns, a measured coupling is an average, and can be far smaller.", "The remaining notes are on the crystal's structure and ground state.", "In a crystal of molecules, the gap in r²SCAN+rVV10 was typically 35 to 45% narrower than by G₀W₀ in our tests."], "structure": {"cell": {"a": 4.324, "b": 7.615, "c": 16.263, "alpha": 93.35, "beta": 94.62, "gamma": 97.03}, "sites": [["C", "2i", 0.0236, 0.3126, 0.1955], ["C", "2i", 0.0364, 0.7263, 0.4445], ["C", "2i", 0.228, 0.2819, 0.7184], ["C", "2i", 0.2836, 0.45, 0.227], ["C", "2i", 0.3101, 0.332, 0.3685], ["C", "2i", 0.3265, 0.4101, 0.6655], ["C", "2i", 0.3697, 0.2872, 0.7985], ["C", "2i", 0.3657, 0.6804, 0.0382], ["C", "2i", 0.3899, 0.5792, 0.1738], ["C", "2i", 0.4245, 0.4563, 0.3082], ["H", "2i", 0.0626, 0.1481, 0.5533], ["H", "2i", 0.0374, 0.1781, 0.699], ["H", "2i", 0.0899, 0.7601, 0.7576], ["H", "2i", 0.0601, 0.2905, 0.3608], ["H", "2i", 0.1139, 0.6948, 0.5064], ["H", "2i", 0.149, 0.637, 0.8459], ["H", "2i", 0.2344, 0.7374, 0.4066], ["H", "2i", 0.2273, 0.64, 0.98], ["H", "2i", 0.2875, 0.1859, 0.8384], ["H", "2i", 0.3386, 0.8178, 0.0565], ["H", "2i", 0.3841, 0.3807, 0.4319], ["H", "2i", 0.3876, 0.3305, 0.9682], ["O", "2i", 0.1951, 0.4167, 0.5868], ["O", "2i", 0.2439, 0.5626, 0.0962], ["Br", "2i", 0.1732, 0.1213, 0.1244], ["Br", "2i", 0.4842, 0.0988, 0.3575]], "relaxed_in": "r²SCAN+rVV10", "starting_structure": "a measured one from the Crystallography Open Database"}, "values": {"sites": {"C1": {"Vzz_1e21_V_per_m2": 4.84, "asymmetry": 0.26}, "C2": {"Vzz_1e21_V_per_m2": 4.64, "asymmetry": 0.13}, "C3": {"Vzz_1e21_V_per_m2": 2.27, "asymmetry": 0.19}, "C4": {"Vzz_1e21_V_per_m2": 1.63, "asymmetry": 0.52}, "C5": {"Vzz_1e21_V_per_m2": 4.99, "asymmetry": 0.25}, "C6": {"Vzz_1e21_V_per_m2": -3.19, "asymmetry": 0.42}, "C7": {"Vzz_1e21_V_per_m2": 2.34, "asymmetry": 0.17}, "C8": {"Vzz_1e21_V_per_m2": 4.64, "asymmetry": 0.08}, "C9": {"Vzz_1e21_V_per_m2": -3.17, "asymmetry": 0.32}, "C10": {"Vzz_1e21_V_per_m2": 1.41, "asymmetry": 0.66}, "H1": {"Vzz_1e21_V_per_m2": 2.67, "asymmetry": 0.09, "isotope": "2H", "quadrupole_coupling_size_MHz": 0.184, "highest_NQR_line_MHz": 0.142}, "H2": {"Vzz_1e21_V_per_m2": 2.84, "asymmetry": 0.08, "isotope": "2H", "quadrupole_coupling_size_MHz": 0.197, "highest_NQR_line_MHz": 0.152}, "H3": {"Vzz_1e21_V_per_m2": 2.8, "asymmetry": 0.04, "isotope": "2H", "quadrupole_coupling_size_MHz": 0.193, "highest_NQR_line_MHz": 0.147}, "H4": {"Vzz_1e21_V_per_m2": 2.77, "asymmetry": 0.01, "isotope": "2H", "quadrupole_coupling_size_MHz": 0.191, "highest_NQR_line_MHz": 0.144}, "H5": {"Vzz_1e21_V_per_m2": 2.78, "asymmetry": 0.08, "isotope": "2H", "quadrupole_coupling_size_MHz": 0.192, "highest_NQR_line_MHz": 0.148}, "H6": {"Vzz_1e21_V_per_m2": 2.81, "asymmetry": 0.04, "isotope": "2H", "quadrupole_coupling_size_MHz": 0.194, "highest_NQR_line_MHz": 0.148}, "H7": {"Vzz_1e21_V_per_m2": 2.69, "asymmetry": 0.08, "isotope": "2H", "quadrupole_coupling_size_MHz": 0.186, "highest_NQR_line_MHz": 0.143}, "H8": {"Vzz_1e21_V_per_m2": 2.78, "asymmetry": 0.09, "isotope": "2H", "quadrupole_coupling_size_MHz": 0.192, "highest_NQR_line_MHz": 0.148}, "H9": {"Vzz_1e21_V_per_m2": 2.86, "asymmetry": 0.09, "isotope": "2H", "quadrupole_coupling_size_MHz": 0.198, "highest_NQR_line_MHz": 0.153}, "H10": {"Vzz_1e21_V_per_m2": 2.73, "asymmetry": 0.08, "isotope": "2H", "quadrupole_coupling_size_MHz": 0.188, "highest_NQR_line_MHz": 0.145}, "H11": {"Vzz_1e21_V_per_m2": 2.78, "asymmetry": 0.04, "isotope": "2H", "quadrupole_coupling_size_MHz": 0.192, "highest_NQR_line_MHz": 0.146}, "H12": {"Vzz_1e21_V_per_m2": 2.69, "asymmetry": 0.08, "isotope": "2H", "quadrupole_coupling_size_MHz": 0.186, "highest_NQR_line_MHz": 0.143}, "O1": {"Vzz_1e21_V_per_m2": 17.4, "asymmetry": 0.71, "isotope": "17O", "quadrupole_coupling_size_MHz": 10.8, "highest_NQR_line_MHz": 2.99}, "O2": {"Vzz_1e21_V_per_m2": 17.4, "asymmetry": 0.7, "isotope": "17O", "quadrupole_coupling_size_MHz": 10.7, "highest_NQR_line_MHz": 2.99}, "Br1": {"Vzz_1e21_V_per_m2": 72.3, "asymmetry": 0.06, "Vzz_axis": "towards a neighbouring C", "isotope": "79Br", "quadrupole_coupling_size_MHz": 540, "highest_NQR_line_MHz": 270}, "Br2": {"Vzz_1e21_V_per_m2": 68.9, "asymmetry": 0.05, "Vzz_axis": "towards a neighbouring C", "isotope": "79Br", "quadrupole_coupling_size_MHz": 514, "highest_NQR_line_MHz": 257}}}, "ground_state": {"method": "r²SCAN+rVV10", "program": "dft", "energy_above_hull_meV_per_atom": 207, "magnetic_order": "none"}, "notes_on_the_results": {"notes": ["By Löwdin's projections, Br1's p orbital along the axis of Vzz holds 1.24 electrons, and the two across it 1.97 each on average; Br2's p orbital along the axis of Vzz holds 1.26 electrons, and the two across it 1.96 each on average. These counts move charge from anions to cations, so they compare only between sites with like neighbours, and to about 0.03 electron. In our tests such counts followed large changes of a gradient, but not always those of about 10%."]}, "run_times": {"this_property": ["r²SCAN+rVV10 single point with electric field gradients (52 atoms, 80 k-points): 21 s on 16 vCPUs (AMD EPYC).", "r²SCAN+rVV10 single point (52 atoms, 80 k-points): 25 s on 16 vCPUs (AMD EPYC).", "Together these used 12 vCPU-minutes."]}}